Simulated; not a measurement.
{"formula": "VCoP", "space_group": "Pnma", "property": "band gap", "method": {"name": "HSE06, without phonons or spin–orbit coupling", "program": "dft", "known_error": "In our tests on 44 magnetic insulators of 3d metals, HSE06 missed the measured gap, mostly an edge of absorption, by 0.7 eV on average, and was usually too wide."}, "notes": ["HSE06's band edges were sought on its k-mesh, at points where the ground state's bands lie at or near their edges, and where its own levels pointed to a narrower gap. So a place that symmetry doesn't fix is usually taken from those bands, and is only rough.", "HSE06 can open a false gap in a magnetic chalcogenide, pnictide or intermetallic compound of V, Cr, Fe, Co or Ni that is really a metal, or make a real gap far too wide: in one of our tests three times the measured one.", "Coordinates of k are in the reciprocal axes of the conventional cell.", "The remaining notes are on the crystal's structure and ground state.", "r²SCAN can give a metal moments that are too large, or that the real one lacks, and can choose the wrong order."], "caution": "The crystal's structure or ground state is in some doubt; see the notes after the results.", "values": {"band_gap_eV": 0.24, "gap_type": "indirect", "valence_top_at": "Γ", "conduction_bottom_at": "near k = (0.5, 0.26, 0)", "least_direct_gap_eV": 0.59, "least_direct_gap_at": "near k = (0.5, 0.2, 0)"}, "structure": {"cell": {"a": 5.818, "b": 3.545, "c": 6.621}, "sites": [["V", "4c", 0.0262, 0.25, 0.1728], ["Co", "4c", 0.1405, 0.25, 0.5619], ["P", "4c", 0.2661, 0.25, 0.8759]], "relaxed_in": "r²SCAN", "starting_structure": "a calculated one from the Materials Project"}, "ground_state": {"method": "r²SCAN", "program": "dft", "energy_above_hull_meV_per_atom": 0, "band_gap_eV": 0.0, "magnetic_order": "antiferromagnetic"}, "notes_on_the_results": {"notes": ["The remaining notes are on the crystal's structure and ground state.", "The ground state's bands, in r²SCAN, touch or overlap only slightly, and that functional can close a real gap."]}, "run_times": {"this_property": ["HSE06 single point with band energies, 2 runs (12 atoms, 108 k-points, spin-polarised): 4.3 min (bands at 8 k-points) and 9.5 min (bands at 6 k-points) on 16 vCPUs (AMD EPYC).", "HSE06 single point (12 atoms, 108 k-points, spin-polarised): 8.4 min on 16 vCPUs (Intel Xeon).", "Together these used 5.9 vCPU-hours."]}}